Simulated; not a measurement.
{"formula": "Ir(SO4)2", "space_group": "C2/m", "property": "a calculation that gave no result", "of": {"calculation": "magnetocrystalline anisotropy", "settings": {"functional": "r2SCAN", "self-consistent": false}}, "method": {"name": "magnetocrystalline anisotropy, for the crystal as relaxed in r²SCAN+rVV10", "program": "dft"}, "notes": ["The remaining notes are on the crystal's structure and ground state.", "Without a U, the gap in r²SCAN+rVV10 of a compound with moments on an open d shell can be several times too narrow.", "The magnetic orders were compared without spin–orbit coupling, which is strong on Ir, and can change which is lowest.", "r²SCAN+rVV10 can choose the wrong magnetic order, or give one to a crystal that really has none."], "structure": {"cell": {"a": 9.508, "b": 6.606, "c": 4.564, "beta": 100.96}, "sites": [["Ir", "2a", 0, 0, 0], ["S", "4i", 0.1981, 0, 0.6572], ["O", "4i", 0.1717, 0, 0.3186], ["O", "4i", 0.3482, 0, 0.76], ["O", "8j", 0.1161, 0.175, 0.7658]], "relaxed_in": "r²SCAN+rVV10", "starting_structure": "a calculated one from the Alexandria database"}, "ground_state": {"method": "r²SCAN+rVV10", "program": "dft", "energy_above_hull_meV_per_atom": 20, "magnetic_order": "antiferromagnetic"}, "notes_on_the_results": {"notes": ["The anisotropy is not settled, since second variation couldn't be solved, and self-consistent runs alone aren't made for an order of so low a symmetry. The finest k-mesh has 48 points, with a smearing of 0.05 eV."]}, "run_times": {"this_calculation": ["r²SCAN single point with force-theorem magnetic anisotropy, stopped by an error (22 atoms, 48 k-points, spin-polarised): 36 s on 16 vCPUs (AMD EPYC).", "r²SCAN single point (22 atoms, 48 k-points, spin-polarised): 24 s on 16 vCPUs (AMD EPYC).", "pymatgen, Ewald sums of magnetic dipoles: 1 s on 4 vCPUs (AMD EPYC).", "Together these used 16 vCPU-minutes."]}}